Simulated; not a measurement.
{"formula": "Zr3PdGa3", "space_group": "C2/m", "property": "Bader charges", "method": {"name": "r²SCAN, with Bader's analysis of the density", "program": "our DFT code", "known_error": "In our tests on over 100 crystals, our DFT code's and VASP's mean charges of an element differed by 0.01 e in the median, and by about 0.3 e at most, in perchlorates, where our DFT code's match a calculation with all the electrons."}, "notes": ["Sites are numbered by element in the order of the structure's list, and are given only where an element's atoms differ by 0.05 e or more.", "A Bader charge is not an oxidation state: in a salt it's usually smaller, and in an alloy it also counts how the atoms share the space.", "Our own script averages the atoms' charges, and gives any maximum of the density on a bond between two like atoms of a non-metal or metalloid to those atoms.", "Electrons between the atoms, as in an electride, count as an atom's unless the density has a maximum there."], "structure": {"cell": {"a": 10.332, "b": 4.017, "c": 13.261, "beta": 109.49}, "sites": [["Zr", "4i", 0.0215, 0, 0.3754], ["Zr", "4i", 0.1087, 0, 0.9216], ["Zr", "4i", 0.237, 0, 0.2254], ["Pd", "4i", 0.2674, 0, 0.6005], ["Ga", "4i", 0.3762, 0, 0.4508], ["Ga", "4i", 0.3848, 0, 0.9266], ["Ga", "4i", 0.479, 0, 0.7717]], "relaxed_in": "r²SCAN", "starting_structure": "a calculated one from the Alexandria database"}, "values": {"mean_charges_e": {"Zr": 1.42, "Pd": -1.19, "Ga": -1.03}, "charges_of_unlike_sites_e": {"Zr1": 1.51, "Zr2": 1.34, "Zr3": 1.42, "Ga1": -0.46, "Ga2": -1.39, "Ga3": -1.24}, "mean_basin_volumes_Å3": {"Zr": 16.2, "Pd": 20.6, "Ga": 20.2}}, "ground_state": {"method": "r²SCAN", "program": "our DFT code", "energy_above_hull_meV_per_atom": 33, "magnetic_order": "none"}, "run_times": {"this_property": ["Our DFT code, r²SCAN single point with Bader charges (14 atoms, 400 k-points): 25 s on 16 vCPUs (AMD EPYC)."]}}